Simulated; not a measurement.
{"formula": "CsAgO", "space_group": "I4/mmm", "property": "point defect", "of": {"defect": "F on O's site"}, "method": {"name": "HSE06 supercell at one k-point, with the atoms held where r²SCAN+rVV10 left them after a search in PBEsol, and corrected for its size", "program": "VASP 6.6.1, with our DFT code for the band gap and the permittivities, and pydefect 0.10.1 for the correction"}, "notes": ["Charges from +1 to −1 were calculated, in a supercell of 48 atoms whose images lie 11.8 Å apart. There, at one mean-value k-point, away from Γ, VASP relaxed nine defect structures with PBEsol, and then, with r²SCAN+rVV10, the best at each charge that the defect held. A relaxation stops, often at its first step in the second functional, once it is predicted to gain under 4 meV more in the first or 8 meV in the second, and that gain is counted. One that runs out of steps may have up to 50 meV left. The size correction (after Kumagai and Oba) uses a static permittivity of 6.4 to 7.0 by axis.", "Only the nearest neighbours are listed, so longer bonds may be left out.", "The remaining notes are on the crystal's structure and ground state.", "A measured crystal that otherwise matches it is reported with a distortion to a lower symmetry, which the calculated one lacks.", "r²SCAN+rVV10 puts Cu's and Ag's filled d levels too high, so such a compound's gap is typically 0.8 to 1.5 eV too narrow, and can close."], "caution": "Some of these results are doubtful; see the notes after them.", "structure": {"cell": {"a": 10.131, "c": 6.129}, "sites": [["Cs", "8i", 0.3036, 0, 0], ["Ag", "8h", 0.3572, 0.3572, 0], ["O", "8j", 0.2144, 0.5, 0]], "relaxed_in": "r²SCAN+rVV10", "starting_structure": "a measured one from the Crystallography Open Database"}, "values": {"host_band_gap_eV": 2.75, "stable_charges": [1, 0, -1], "transition_levels": [{"charges": "+1/0", "above_valence_band_eV": 1.92, "below_conduction_band_eV": 0.83}, {"charges": "0/-1", "above_valence_band_eV": 2.02, "below_conduction_band_eV": 0.72}]}, "ground_state": {"method": "r²SCAN+rVV10", "program": "our DFT code", "energy_above_hull_meV_per_atom": 0, "magnetic_order": "none"}, "notes_on_the_results": {"notes": ["VASP then ran HSE06 on three of the defect's structures and on the perfect cell, with the atoms held. Those are the states that were stable in r²SCAN or might become so, and the hybrid hasn't tested any other charge. The valence-band top is the perfect cell's highest level, moved by r²SCAN's step from its k-point to the true top, and the gap of 2.7 eV is HSE06's by our DFT code.", "As the Fermi level rises through the gap, the defect's charge goes from +1 to 0, then −1. (+1/0) lies 1.92 eV above the valence-band top and 0.83 eV below the conduction-band bottom. (0/−1) lies 2.02 eV above the valence-band top and 0.72 eV below the conduction-band bottom.", "Counting from the valence-band top, the study from r²SCAN+rVV10's energies, in the same gap, has (+1/0) at 1.81 eV; (0/−1) at 1.98 eV.", "At a charge of +1, it has 2 Ag at 2.14 Å and 2 Cs at 2.97 Å, where O had 2 Ag at 2.05 Å and 2 Cs at 2.95 Å. At a charge of 0, with one unpaired electron and 89% of the atoms' spin on two Ag, two O and one F, it has 2 Ag at 2.46 Å and 4 Cs at 2.82 to 3.08 Å, where O had 2 Ag at 2.05 Å and 4 Cs at 2.95 to 3.07 Å, and lies 0.4 Å off the site. At a charge of −1, it has 4 Cs at 2.59 to 3.00 Å, where O had 2 Ag at 2.05 Å and 4 Cs at 2.95 to 3.07 Å (of which 2 Ag are now 3.26 Å away), and lies 1.1 Å off the site.", "The charge 0 is stable by only 0.05 eV, which is within this method's error, so it may not be stable at all. HSE06 often makes so wide a gap too narrow, by a few tenths of an eV or, in the widest, by over 2 eV, so levels may lie further from one edge or both than is given, and one just inside the true gap may be missed.", "The remaining notes are on the crystal's structure and ground state.", "The crystal's relaxation began in space group I4/m with 12 atoms in the primitive cell, and ended within 0.03 Å of the higher symmetry of space group I4/mmm.", "Learned potentials relaxed some other structures of this formula and put them higher, and DFT didn't calculate them, so one may still be lower."], "on_the_method": {"known_error": "Twenty donors' levels were 0.13 eV from measured ones on average, but the eight deeper than 0.1 eV were 0.3 off and the worst 1.2."}}, "run_times": {"this_property": ["Our DFT code, r²SCAN single point, 2 runs (12 atoms): 8 s (32 k-points) and 17 s (160 k-points) on 4 vCPUs (AMD EPYC).", "Our DFT code, r²SCAN single point with band energies, 2 runs (12 atoms, 32 k-points): 7 s (bands at 3 k-points) and 16 s (bands at 34 k-points) on 4 vCPUs (AMD EPYC).", "Our DFT code, HSE06 single point (12 atoms, 45 k-points): 41 s on 16 vCPUs (AMD EPYC).", "Our DFT code, r²SCAN single point with band energies (12 atoms, 81 k-points, bands at 4 k-points): 13 s on 4 vCPUs (AMD EPYC).", "Our DFT code, r²SCAN DFPT Γ-point phonons, permittivity and Born charges with their ground state (12 atoms, 45 k-points, further k-points of its own for the field's response): 34 s on 16 vCPUs (AMD EPYC).", "pydefect, finite-size charge corrections, 10 runs: 2 s each on 4 vCPUs, summing to 20 s.", "Its runs, timed or not, include those on the perfect crystal, and the semilocal search for the defect's structures."]}}